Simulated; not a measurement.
{"formula": "Tl2Hg3Te4", "space_group": "C2/c", "property": "the band gap in LAK, TASK, mTASK or HLE17, semilocal stand-ins for a hybrid", "method": {"name": "a meta-GGA made for gaps, starting from the crystal as relaxed in r²SCAN+rVV10", "program": "VASP 6.6.1", "settings": {"functional": "LAK"}, "run_in": "LAK", "in_general": "Each meta-GGA is self-consistent on the ground state's structure and magnetic order, without spin–orbit coupling. Against measured gaps, our mean signed errors for s–p semiconductors and for insulators over 4.5 eV were: TASK +0.1 and −0.5 eV, mTASK +0.4 and +0.5, LAK −0.2 and −2.4, HLE17 −0.3 and −1.7, and r²SCAN −0.6 and −2.5. All were low for oxides with empty d shells, and TASK averaged −0.7 in oxides and fluorides. VASP gives the levels, and our own scripts find the band edges. Any check in GPAW calls Libxc through a wrapper of our own for LAK and HLE17, and makes some of its PAW files afresh."}, "structure": {"cell": {"a": 12.718, "b": 7.432, "c": 13.809, "beta": 117.38}, "sites": [["Tl", "8f", 0.1561, 0.0887, 0.0424], ["Hg", "4e", 0, 0.1399, 0.25], ["Hg", "8f", 0.0571, 0.3749, 0.6521], ["Te", "8f", 0.1064, 0.3658, 0.4368], ["Te", "8f", 0.1872, 0.0964, 0.7698]], "relaxed_in": "r²SCAN+rVV10", "starting_structure": "a measured one from the Crystallography Open Database"}, "values": {"band_gap_in_LAK_in_eV": 1.08, "excess_of_the_least_direct_gap_over_the_band_gap_in_LAK_in_eV": 0}, "notes_on_the_results": {"notes": ["Band gap in LAK, by VASP, on the structure that r²SCAN+rVV10 gave: 1.08 eV, direct, at Γ.", "Band gap in r²SCAN+rVV10 itself, by our DFT code in the ground state: 0.96 eV, direct, at Γ."]}, "run_times": {"this_calculation": ["VASP, LAK ground state and band-edge search (18 atoms, 48 k-points): 27 min on 16 vCPUs (AMD EPYC)."]}}